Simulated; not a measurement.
{"formula": "BiSb2Te4", "space_group": "R-3m", "property": "surface energy and work function", "of": {"face": "(0 1 -1 2)", "termination": "Te, with Te at 0.60 Å and Sb at 1.08 Å beneath it as cut"}, "method": {"name": "r²SCAN+rVV10 on a slab", "program": "dft", "known_error": "In our r²SCAN tests, work functions were 0.2 eV too low on average and up to 0.7 (37 faces of 16 crystals), and five elements' mean surface energies within 21% of measurement; compounds' are untested."}, "notes": ["The surface stress is rough: in our test on one face of a metal, it went from 0.8 to 1.9 N/m with the mesh and the thickness.", "Layers, chains or molecules can stay where the learned potential left them, with forces under the limit, so the outer atoms' moves are unsure.", "The cut breaks 10.0 Sb–Te (3.02 to 3.24 Å) and 3.3 Bi–Te (3.16 Å) bonds per nm², for the two new faces together.", "The slab is bare and stoichiometric. A learned potential (PET-OMat) chose its cut and starting positions, from which r²SCAN+rVV10 relaxed it. A reconstruction may have been missed, and no other thickness was tried.", "The values leave out spin–orbit coupling."], "structure": {"cell": {"a": 4.507, "c": 39.151}, "sites": [["Bi", "3a", 0, 0, 0], ["Sb", "6c", 0, 0, 0.4283], ["Te", "6c", 0, 0, 0.134], ["Te", "6c", 0, 0, 0.2875]], "relaxed_in": "r²SCAN+rVV10", "starting_structure": "a calculated one from the Alexandria database", "slab": {"atoms": 28, "thickness_A": 15.3, "surface_cell": {"a": 4.51, "b": 13.31, "gamma": 90.0}}}, "values": {"surface_energy_J_per_m2": 0.36, "work_function_eV": 4.33, "tensile_surface_stress_averaged_over_directions_N_per_m": 0.3, "outer_atoms_move_out_from_slab_middle_A": {"Te": 0.04}}, "ground_state": {"method": "r²SCAN+rVV10", "program": "dft", "energy_above_hull_meV_per_atom": 78, "magnetic_order": "none"}, "run_times": {"this_property": ["The learned potential PET-OMat, first guess at the structure, which DFT may not use (7 atoms): 15 s on 4 vCPUs (AMD EPYC).", "The learned potential PET-OMat, screening and relaxations of candidate slabs, 3 runs (at most 112 atoms): from 41 s (1 face) to 2.3 min (15 faces) on 16 vCPUs, summing to 4.1 min.", "r²SCAN+rVV10 relaxation in a fixed cell (7 atoms, 64 k-points, cell with vacuum, 5 steps): 10 s on 4 vCPUs (AMD EPYC 9R45).", "r²SCAN+rVV10 relaxation in a fixed cell, 3 runs (28 atoms, 24 k-points, cell with vacuum): from 50 s (7 steps) to 89 s (8 steps) on 16 vCPUs, summing to 3.6 min.", "r²SCAN+rVV10 single point, 4 runs: from 14 s (7 atoms, 144 k-points, cell with vacuum) to 3.8 min (28 atoms, 60 k-points, cell with vacuum) on 4 vCPUs, summing to 6.6 min.", "r²SCAN+rVV10 single point, 3 runs: from 32 s (7 atoms, 1,020 k-points) to 65 s (28 atoms, 60 k-points, cell with vacuum) on 16 vCPUs (AMD EPYC), summing to 2.6 min.", "Together these used 3.2 vCPU-hours.", "These runs were for 4 cuts of its faces together."]}}